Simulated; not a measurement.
{"material": "amorphous Al₀.₉Hf₀.₁O₁.₃₃N₀.₁₅ on GaN", "family": "amorphous insulators on GaN and silicon carbide", "design": {"channel": "GaN", "host": "Al", "guest": "Hf", "share": 0.1, "nitrogen": 0.1}, "what": "one periodic stack of amorphous Al₀.₉Hf₀.₁O₁.₃₃N₀.₁₅ and GaN(0001), with two interfaces", "formula": "Al46Ga120Hf5H18N128O76", "method": "Quenched from the melt with the learned potential PET-MAD, and partly relaxed in r²SCAN with the channel's inner planes held. The barriers use this stack's line-up, HSE06 edges for the channel, and dielectric-dependent PBE0 edges for the vibrating glass. The channel is two mirrored halves, whose backs are capped with hydrogen and face each other across a gap.", "check_against_measurements": {"summary": "Barriers for holes were compared with 18 photoemission values from three groups, mostly of simple oxides on GaN. A change of insulator within one group's values was 0.63 eV off, against 1.03 eV for predicting no change, but among the metal oxides alone it was hardly better than predicting no change. Barriers for electrons failed the same check (1.6 eV off, no better than no change), and oxynitrides, the interface's own dipole and the other properties are unchecked.", "properties": {"barrier for holes": {"bar": "missed, with an error in a change of 0.63 eV, where 0.5 was allowed and predicting no change gives 1.03", "least_change_taken_as_resolved": "0.65 eV"}}, "failed": {"barrier for electrons": "an error in a change of 1.63 eV, against a bar of 0.50 and 1.60 for predicting no change"}}, "known_limit": "Against 12 measured cases on GaN and SiC, ten of this method's conduction edges were within about 0.8 eV, as often high as low. MgO's was about 3 eV too low, and that of an oxide of Al and Ti 1.5 eV too high. So a change in the barrier for electrons between insulators was no better than predicting none.", "caveats": ["By our own rule, a cell is partly crystallised if its cations' strongest Bragg peak is over half a perfect crystal's. Glassy ones have 0.15 to 0.4 of it, and some lie between.", "The hybrid's gaps of these glasses can miss those of real films by about 2 eV either way. Silica's is 9.9 eV against a measured 8.9 (Afanas'ev and Stesmans, 2000), and MgO's barriers on GaN are 2.3 eV for holes and 0.1 for electrons, against a measured 1.2 and 2.8 (Supardan and colleagues, 2019)."], "against_photoemission": "This very pair wasn't compared. In the check's Al₂O₃ on GaN, the insulator's conduction edge over the channel's valence edge is 0.13 eV above the median of 3 series of measurements (whose values span 0.8 eV), and the barrier for holes is within 0.1 eV of the median of 2 series of measurements (whose values span 0.8 eV). Nitrogen moves the valence edge, and this design may miss by another amount.", "quench_ps": 13.8, "partly_crystallised": false, "strongest_bragg_peak_of_the_cations": 0.241, "barriers_ev": {"electrons": 1.85, "holes": 1.416}, "r2scan_gap_at_one_k_point_ev": 1.424, "largest_force_left_ev_angstrom": 0.123, "structure_from_learned_potential": {"lattice_angstrom": [[9.567, 5.524, 0.0], [-9.567, 5.524, 0.0], [0.0, 0.0, 45.803]], "sites_fractional": [["Ga", 0.0028, 0.5011, 0.6135], ["Ga", 0.1694, 0.8336, 0.6142], ["Ga", 0.9982, 0.9944, 0.6125], ["Ga", 0.1669, 0.331, 0.6121], ["Ga", 0.3338, 0.6737, 0.6103], ["Ga", 0.3382, 0.1711, 0.6115], ["Ga", 0.5009, 0.5061, 0.61], ["Ga", 0.6689, 0.8343, 0.6131], ["Ga", 0.5013, 0.0024, 0.6141], ["Ga", 0.6726, 0.336, 0.6105], ["Ga", 0.8364, 0.6689, 0.6142], ["Ga", 0.8385, 0.1671, 0.6121], ["N", 0.1657, 0.6683, 0.5981], ["N", 0.3347, 0.0016, 0.5996], ["N", 0.167, 0.1629, 0.5987], ["N", 0.3301, 0.5018, 0.5978], ["N", 0.5064, 0.8402, 0.5984], ["N", 0.5047, 0.3388, 0.5979], ["N", 0.6711, 0.6695, 0.5986], ["N", 0.8339, 0.9991, 0.5986], ["N", 0.6692, 0.1649, 0.5986], ["N", 0.8359, 0.5042, 0.5984], ["N", 0.0036, 0.8325, 0.599], ["N", 0.0034, 0.3346, 0.5983], ["Ga", 0.1658, 0.6667, 0.5558], ["Ga", 0.3333, 0.9995, 0.5563], ["Ga", 0.1663, 0.1658, 0.5558], ["Ga", 0.3321, 0.5, 0.5553], ["Ga", 0.5017, 0.8351, 0.5558], ["Ga", 0.5008, 0.334, 0.5553], ["Ga", 0.6682, 0.6676, 0.5558], ["Ga", 0.8331, 0.9998, 0.5559], ["Ga", 0.6667, 0.1655, 0.5559], ["Ga", 0.8341, 0.5014, 0.556], ["Ga", 0.0007, 0.8329, 0.5563], ["Ga", 0.0006, 0.334, 0.5559], ["N", 0.0, 0.5, 0.5419], ["N", 0.1667, 0.8333, 0.5419], ["N", 0.0, 0.0, 0.5419], ["N", 0.1667, 0.3333, 0.5419], ["N", 0.3333, 0.6667, 0.5419], ["N", 0.3333, 0.1667, 0.5419], ["N", 0.5, 0.5, 0.5419], ["N", 0.6667, 0.8333, 0.5419], ["N", 0.5, 0.0, 0.5419], ["N", 0.6667, 0.3333, 0.5419], ["N", 0.8333, 0.6667, 0.5419], ["N", 0.8333, 0.1667, 0.5419], ["Ga", 0.0, 0.5, 0.4992], ["Ga", 0.1667, 0.8333, 0.4992], ["Ga", 0.0, 0.0, 0.4992], ["Ga", 0.1667, 0.3333, 0.4992], ["Ga", 0.3333, 0.6667, 0.4992], ["Ga", 0.3333, 0.1667, 0.4992], ["Ga", 0.5, 0.5, 0.4992], ["Ga", 0.6667, 0.8333, 0.4992], ["Ga", 0.5, 0.0, 0.4992], ["Ga", 0.6667, 0.3333, 0.4992], ["Ga", 0.8333, 0.6667, 0.4992], ["Ga", 0.8333, 0.1667, 0.4992], ["N", 0.1667, 0.6667, 0.4852], ["N", 0.3333, 1.0, 0.4852], ["N", 0.1667, 0.1667, 0.4852], ["N", 0.3333, 0.5, 0.4852], ["N", 0.5, 0.8333, 0.4852], ["N", 0.5, 0.3333, 0.4852], ["N", 0.6667, 0.6667, 0.4852], ["N", 0.8333, 1.0, 0.4852], ["N", 0.6667, 0.1667, 0.4852], ["N", 0.8333, 0.5, 0.4852], ["N", 0.0, 0.8333, 0.4852], ["N", 1.0, 0.3333, 0.4852], ["Ga", 0.1667, 0.6667, 0.4425], ["Ga", 0.3333, 1.0, 0.4425], ["Ga", 0.1667, 0.1667, 0.4425], ["Ga", 0.3333, 0.5, 0.4425], ["Ga", 0.5, 0.8333, 0.4425], ["Ga", 0.5, 0.3333, 0.4425], ["Ga", 0.6667, 0.6667, 0.4425], ["Ga", 0.8333, 1.0, 0.4425], ["Ga", 0.6667, 0.1667, 0.4425], ["Ga", 0.8333, 0.5, 0.4425], ["Ga", 0.0, 0.8333, 0.4425], ["Ga", 1.0, 0.3333, 0.4425], ["N", 0.0, 0.5, 0.4285], ["N", 0.1667, 0.8333, 0.4285], ["N", 0.0, 0.0, 0.4285], ["N", 0.1667, 0.3333, 0.4285], ["N", 0.3333, 0.6667, 0.4285], ["N", 0.3333, 0.1667, 0.4285], ["N", 0.5, 0.5, 0.4285], ["N", 0.6667, 0.8333, 0.4285], ["N", 0.5, 0.0, 0.4285], ["N", 0.6667, 0.3333, 0.4285], ["N", 0.8333, 0.6667, 0.4285], ["N", 0.8333, 0.1667, 0.4285], ["Ga", 0.0, 0.5, 0.3858], ["Ga", 0.1667, 0.8333, 0.3858], ["Ga", 0.0, 0.0, 0.3858], ["Ga", 0.1667, 0.3333, 0.3858], ["Ga", 0.3333, 0.6667, 0.3858], ["Ga", 0.3333, 0.1667, 0.3858], ["Ga", 0.5, 0.5, 0.3858], ["Ga", 0.6667, 0.8333, 0.3858], ["Ga", 0.5, 0.0, 0.3858], ["Ga", 0.6667, 0.3333, 0.3858], ["Ga", 0.8333, 0.6667, 0.3858], ["Ga", 0.8333, 0.1667, 0.3858], ["N", 0.1667, 0.6667, 0.3718], ["N", 0.3333, 1.0, 0.3718], ["N", 0.1667, 0.1667, 0.3718], ["N", 0.3333, 0.5, 0.3718], ["N", 0.5, 0.8333, 0.3718], ["N", 0.5, 0.3333, 0.3718], ["N", 0.6667, 0.6667, 0.3718], ["N", 0.8333, 1.0, 0.3718], ["N", 0.6667, 0.1667, 0.3718], ["N", 0.8333, 0.5, 0.3718], ["N", 0.0, 0.8333, 0.3718], ["N", 1.0, 0.3333, 0.3718], ["H", 0.3333, 1.0, 0.3495], ["H", 0.1667, 0.1667, 0.3495], ["H", 0.3333, 0.5, 0.3495], ["H", 0.5, 0.8333, 0.3495], ["H", 0.6667, 0.6667, 0.3495], ["H", 0.6667, 0.1667, 0.3495], ["H", 0.8333, 0.5, 0.3495], ["H", 0.0, 0.8333, 0.3495], ["H", 1.0, 0.3333, 0.3495], ["Ga", 0.0074, 0.5001, 0.0], ["Ga", 0.1703, 0.829, 0.0013], ["Ga", 0.0063, 0.0016, 0.0002], ["Ga", 0.1756, 0.3299, 0.0016], ["Ga", 0.3394, 0.6644, 0.0], ["Ga", 0.3414, 0.1691, 0.0025], ["Ga", 0.5049, 0.4962, 0.9975], ["Ga", 0.6755, 0.8344, 0.9974], ["Ga", 0.507, 0.9978, 0.0005], ["Ga", 0.6661, 0.3334, 0.9999], ["Ga", 0.8386, 0.6693, 0.0005], ["Ga", 0.8366, 0.1673, 0.001], ["N", 0.1698, 0.6639, 0.0149], ["N", 0.3384, 0.9969, 0.013], ["N", 0.1712, 0.1638, 0.0157], ["N", 0.3393, 0.4978, 0.0138], ["N", 0.509, 0.8335, 0.0141], ["N", 0.5057, 0.3343, 0.0159], ["N", 0.6715, 0.6684, 0.0137], ["N", 0.8383, 0.0012, 0.013], ["N", 0.6704, 0.1676, 0.0142], ["N", 0.8384, 0.4996, 0.0121], ["N", 0.0058, 0.8342, 0.0144], ["N", 0.0059, 0.3331, 0.0138], ["Ga", 0.1673, 0.6661, 0.057], ["Ga", 0.3342, 0.9995, 0.0566], ["Ga", 0.1669, 0.1662, 0.0574], ["Ga", 0.3351, 0.5001, 0.0563], ["Ga", 0.5017, 0.8332, 0.0564], ["Ga", 0.5011, 0.3347, 0.0573], ["Ga", 0.6663, 0.6668, 0.056], ["Ga", 0.8332, 0.9991, 0.0562], ["Ga", 0.6669, 0.1669, 0.0568], ["Ga", 0.8339, 0.5, 0.0561], ["Ga", 0.0005, 0.8335, 0.0568], ["Ga", 0.001, 0.3335, 0.0567], ["N", 0.0, 0.5, 0.0707], ["N", 0.1667, 0.8333, 0.0707], ["N", 0.0, 0.0, 0.0707], ["N", 0.1667, 0.3333, 0.0707], ["N", 0.3333, 0.6667, 0.0707], ["N", 0.3333, 0.1667, 0.0707], ["N", 0.5, 0.5, 0.0707], ["N", 0.6667, 0.8333, 0.0707], ["N", 0.5, 0.0, 0.0707], ["N", 0.6667, 0.3333, 0.0707], ["N", 0.8333, 0.6667, 0.0707], ["N", 0.8333, 0.1667, 0.0707], ["Ga", 0.0, 0.5, 0.1134], ["Ga", 0.1667, 0.8333, 0.1134], ["Ga", 0.0, 0.0, 0.1134], ["Ga", 0.1667, 0.3333, 0.1134], ["Ga", 0.3333, 0.6667, 0.1134], ["Ga", 0.3333, 0.1667, 0.1134], ["Ga", 0.5, 0.5, 0.1134], ["Ga", 0.6667, 0.8333, 0.1134], ["Ga", 0.5, 0.0, 0.1134], ["Ga", 0.6667, 0.3333, 0.1134], ["Ga", 0.8333, 0.6667, 0.1134], ["Ga", 0.8333, 0.1667, 0.1134], ["N", 0.1667, 0.6667, 0.1274], ["N", 0.3333, 1.0, 0.1274], ["N", 0.1667, 0.1667, 0.1274], ["N", 0.3333, 0.5, 0.1274], ["N", 0.5, 0.8333, 0.1274], ["N", 0.5, 0.3333, 0.1274], ["N", 0.6667, 0.6667, 0.1274], ["N", 0.8333, 1.0, 0.1274], ["N", 0.6667, 0.1667, 0.1274], ["N", 0.8333, 0.5, 0.1274], ["N", 0.0, 0.8333, 0.1274], ["N", 1.0, 0.3333, 0.1274], ["Ga", 0.1667, 0.6667, 0.1701], ["Ga", 0.3333, 1.0, 0.1701], ["Ga", 0.1667, 0.1667, 0.1701], ["Ga", 0.3333, 0.5, 0.1701], ["Ga", 0.5, 0.8333, 0.1701], ["Ga", 0.5, 0.3333, 0.1701], ["Ga", 0.6667, 0.6667, 0.1701], ["Ga", 0.8333, 1.0, 0.1701], ["Ga", 0.6667, 0.1667, 0.1701], ["Ga", 0.8333, 0.5, 0.1701], ["Ga", 0.0, 0.8333, 0.1701], ["Ga", 1.0, 0.3333, 0.1701], ["N", 0.0, 0.5, 0.1841], ["N", 0.1667, 0.8333, 0.1841], ["N", 0.0, 0.0, 0.1841], ["N", 0.1667, 0.3333, 0.1841], ["N", 0.3333, 0.6667, 0.1841], ["N", 0.3333, 0.1667, 0.1841], ["N", 0.5, 0.5, 0.1841], ["N", 0.6667, 0.8333, 0.1841], ["N", 0.5, 0.0, 0.1841], ["N", 0.6667, 0.3333, 0.1841], ["N", 0.8333, 0.6667, 0.1841], ["N", 0.8333, 0.1667, 0.1841], ["Ga", 0.0, 0.5, 0.2268], ["Ga", 0.1667, 0.8333, 0.2268], ["Ga", 0.0, 0.0, 0.2268], ["Ga", 0.1667, 0.3333, 0.2268], ["Ga", 0.3333, 0.6667, 0.2268], ["Ga", 0.3333, 0.1667, 0.2268], ["Ga", 0.5, 0.5, 0.2268], ["Ga", 0.6667, 0.8333, 0.2268], ["Ga", 0.5, 0.0, 0.2268], ["Ga", 0.6667, 0.3333, 0.2268], ["Ga", 0.8333, 0.6667, 0.2268], ["Ga", 0.8333, 0.1667, 0.2268], ["N", 0.1667, 0.6667, 0.2408], ["N", 0.3333, 1.0, 0.2408], ["N", 0.1667, 0.1667, 0.2408], ["N", 0.3333, 0.5, 0.2408], ["N", 0.5, 0.8333, 0.2408], ["N", 0.5, 0.3333, 0.2408], ["N", 0.6667, 0.6667, 0.2408], ["N", 0.8333, 1.0, 0.2408], ["N", 0.6667, 0.1667, 0.2408], ["N", 0.8333, 0.5, 0.2408], ["N", 0.0, 0.8333, 0.2408], ["N", 1.0, 0.3333, 0.2408], ["H", 0.3333, 1.0, 0.2631], ["H", 0.1667, 0.1667, 0.2631], ["H", 0.3333, 0.5, 0.2631], ["H", 0.5, 0.8333, 0.2631], ["H", 0.6667, 0.6667, 0.2631], ["H", 0.6667, 0.1667, 0.2631], ["H", 0.8333, 0.5, 0.2631], ["H", 0.0, 0.8333, 0.2631], ["H", 1.0, 0.3333, 0.2631], ["N", 0.6415, 0.8092, 0.8327], ["O", 0.7318, 0.207, 0.9084], ["O", 0.0273, 0.2959, 0.9111], ["O", 0.1177, 0.5275, 0.8628], ["O", 0.6226, 0.2187, 0.752], ["O", 0.9655, 0.7935, 0.7106], ["O", 0.3072, 0.5022, 0.8887], ["Al", 0.1223, 0.9607, 0.7193], ["Al", 0.3706, 0.3797, 0.8786], ["O", 0.3789, 0.0551, 0.7645], ["Al", 0.7948, 0.2297, 0.84], ["O", 0.1815, 0.0232, 0.9213], ["Al", 0.1838, 0.6618, 0.9448], ["O", 0.6314, 0.6011, 0.8013], ["N", 0.4149, 0.6843, 0.702], ["N", 0.9782, 0.4927, 0.6536], ["Al", 0.6226, 0.2754, 0.8914], ["O", 0.6287, 0.8208, 0.743], ["O", 0.8145, 0.6217, 0.8562], ["Al", 0.7485, 0.7887, 0.8029], ["Al", 0.521, 0.6167, 0.8295], ["Al", 0.8051, 0.9569, 0.7383], ["Al", 0.2605, 0.6303, 0.7256], ["Al", 0.6776, 0.4755, 0.788], ["O", 0.9579, 0.9718, 0.6523], ["Hf", 0.2459, 0.3369, 0.7302], ["O", 0.224, 0.6964, 0.9064], ["Al", 0.6879, 0.5733, 0.8818], ["O", 0.2109, 0.0274, 0.8664], ["O", 0.4193, 0.5358, 0.7532], ["O", 0.1783, 0.2909, 0.6522], ["O", 0.1682, 0.6899, 0.7047], ["O", 0.8512, 0.5145, 0.8029], ["O", 0.1728, 0.8167, 0.655], ["Al", 0.927, 0.6628, 0.8277], ["Al", 0.1355, 0.1007, 0.8462], ["Al", 0.1949, 0.1651, 0.9443], ["Al", 0.5316, 0.6504, 0.7257], ["Al", 0.7895, 0.9527, 0.8539], ["O", 0.8589, 0.1377, 0.746], ["O", 0.6353, 0.2942, 0.9601], ["O", 0.1407, 0.7867, 0.9602], ["Al", 0.8015, 0.6356, 0.7218], ["Al", 0.9456, 0.4379, 0.7876], ["O", 0.9367, 0.2621, 0.8619], ["Al", 0.4595, 0.0993, 0.7284], ["Al", 0.6776, 0.6526, 0.9469], ["O", 0.3476, 0.1994, 0.9634], ["Al", 0.9312, 0.3009, 0.7281], ["N", 0.6641, 0.8175, 0.955], ["N", 0.3405, 0.6891, 0.9604], ["O", 0.4642, 0.517, 0.6497], ["O", 0.0997, 0.9674, 0.7582], ["Al", 0.5007, 0.8248, 0.9478], ["Al", 0.2975, 0.564, 0.7771], ["Al", 0.5387, 0.1293, 0.7854], ["O", 0.3572, 0.5834, 0.8144], ["O", 0.3435, 0.7309, 0.7593], ["O", 0.7038, 0.0505, 0.8486], ["O", 0.4816, 0.1584, 0.9143], ["Al", 0.4993, 0.3244, 0.9401], ["N", 0.5387, 0.4896, 0.9582], ["O", 0.8016, 0.2766, 0.7029], ["O", 0.9527, 0.0104, 0.84], ["Al", 0.792, 0.0928, 0.7819], ["O", 0.0611, 0.304, 0.7061], ["Al", 0.8634, 0.1769, 0.8953], ["O", 0.679, 0.3053, 0.6505], ["O", 0.9024, 0.4101, 0.7509], ["O", 0.5597, 0.3054, 0.8018], ["Al", 0.4799, 0.6736, 0.6661], ["O", 0.8488, 0.7033, 0.9599], ["Al", 0.8086, 0.818, 0.6748], ["O", 0.7172, 0.7068, 0.9081], ["O", 0.1673, 0.0771, 0.8085], ["Al", 0.5175, 0.1933, 0.6676], ["Al", 0.8381, 0.3248, 0.6663], ["Al", 0.5082, 0.8777, 0.7504], ["O", 0.3322, 0.2823, 0.913], ["O", 0.6057, 0.0011, 0.7786], ["O", 0.6428, 0.4315, 0.906], ["O", 0.8484, 0.2524, 0.8026], ["O", 0.7128, 0.5103, 0.7501], ["O", 0.2868, 0.9847, 0.7074], ["Al", 0.5206, 0.2199, 0.8366], ["Al", 0.2573, 0.1001, 0.7755], ["O", 0.8408, 0.2029, 0.9599], ["Al", 0.6682, 0.1681, 0.9452], ["O", 0.869, 0.188, 0.6528], ["O", 0.543, 0.2441, 0.7039], ["O", 0.2865, 0.256, 0.7626], ["O", 0.4898, 0.9582, 0.719], ["Al", 0.095, 0.6722, 0.8787], ["O", 0.033, 0.0107, 0.9603], ["O", 0.3859, 0.2206, 0.6517], ["O", 0.1455, 0.29, 0.9612], ["O", 0.0019, 0.7145, 0.903], ["O", 0.685, 0.6791, 0.705], ["O", 0.3907, 0.402, 0.7012], ["O", 0.3673, 0.7245, 0.6492], ["O", 0.8121, 0.9941, 0.8938], ["O", 0.548, 0.9996, 0.9592], ["Al", 0.122, 0.3768, 0.8761], ["O", 0.8513, 0.9637, 0.7014], ["O", 0.1991, 0.2793, 0.8596], ["O", 0.5182, 0.8097, 0.9078], ["O", 0.3748, 0.7639, 0.8531], ["O", 0.0441, 0.4943, 0.958], ["O", 0.1246, 0.5358, 0.7983], ["O", 0.14, 0.1238, 0.707], ["O", 0.9114, 0.7852, 0.8055], ["Al", 0.3203, 0.1185, 0.8952], ["Hf", 0.0068, 0.1416, 0.678], ["Al", 0.5288, 0.9195, 0.8357], ["Al", 0.3516, 0.3507, 0.6657], ["Al", 0.6945, 0.8504, 0.915], ["Al", 0.7224, 0.3575, 0.7266], ["O", 0.8546, 0.6974, 0.655], ["N", 0.8414, 0.9515, 0.7799], ["Al", 0.214, 0.6281, 0.8314], ["Al", 0.0172, 0.3263, 0.9484], ["O", 0.8289, 0.5164, 0.7026], ["Hf", 0.9995, 0.6531, 0.6771], ["Hf", 0.0264, 0.8389, 0.9354], ["O", 0.1751, 0.4709, 0.7462], ["O", 0.6903, 0.2923, 0.8551], ["O", 0.0992, 0.7122, 0.8399], ["O", 0.6563, 0.7998, 0.6541], ["O", 0.4777, 0.0215, 0.6555], ["Al", 0.0045, 0.9568, 0.7917], ["N", 0.4879, 0.0531, 0.8228], ["Al", 0.3623, 0.6835, 0.889], ["O", 0.5255, 0.5289, 0.8617], ["O", 0.4474, 0.2613, 0.8663], ["Hf", 0.3453, 0.8511, 0.6833]]}, "structure_after_r2scan": {"lattice_angstrom": [[9.567, 5.524, 0.0], [-9.567, 5.524, 0.0], [0.0, 0.0, 45.803]], "sites_fractional": [["Ga", 0.9989, 0.5007, 0.614], ["Ga", 0.1649, 0.8329, 0.6142], ["Ga", 0.9949, 0.9943, 0.6129], ["Ga", 0.1633, 0.3307, 0.6123], ["Ga", 0.33, 0.6733, 0.6104], ["Ga", 0.3343, 0.1707, 0.6116], ["Ga", 0.4974, 0.506, 0.6105], ["Ga", 0.665, 0.834, 0.6134], ["Ga", 0.4975, 0.0018, 0.6143], ["Ga", 0.6688, 0.336, 0.6106], ["Ga", 0.8319, 0.6684, 0.6141], ["Ga", 0.8345, 0.167, 0.6123], ["N", 0.1622, 0.6679, 0.5982], ["N", 0.3315, 0.0013, 0.5996], ["N", 0.1637, 0.1627, 0.5988], ["N", 0.3269, 0.5015, 0.5979], ["N", 0.5031, 0.8401, 0.5984], ["N", 0.5013, 0.3388, 0.5981], ["N", 0.667, 0.6693, 0.5986], ["N", 0.8307, 0.9991, 0.5988], ["N", 0.6655, 0.1648, 0.5987], ["N", 0.8323, 0.5039, 0.5984], ["N", 0.9997, 0.8323, 0.599], ["N", 0.0002, 0.3342, 0.5984], ["Ga", 0.1653, 0.6666, 0.556], ["Ga", 0.3328, 0.9994, 0.5564], ["Ga", 0.1659, 0.1657, 0.556], ["Ga", 0.3317, 0.4999, 0.5555], ["Ga", 0.5015, 0.8353, 0.5559], ["Ga", 0.5006, 0.3343, 0.5555], ["Ga", 0.6678, 0.6674, 0.556], ["Ga", 0.8327, 0.9998, 0.5561], ["Ga", 0.6663, 0.1654, 0.556], ["Ga", 0.8338, 0.5014, 0.5561], ["Ga", 0.0003, 0.833, 0.5564], ["Ga", 0.0003, 0.3341, 0.5561], ["N", 0.0, 0.5, 0.5419], ["N", 0.1667, 0.8333, 0.5419], ["N", 0.0, 0.0, 0.5419], ["N", 0.1667, 0.3333, 0.5419], ["N", 0.3333, 0.6667, 0.5419], ["N", 0.3333, 0.1667, 0.5419], ["N", 0.5, 0.5, 0.5419], ["N", 0.6667, 0.8333, 0.5419], ["N", 0.5, 0.0, 0.5419], ["N", 0.6667, 0.3333, 0.5419], ["N", 0.8333, 0.6667, 0.5419], ["N", 0.8333, 0.1667, 0.5419], ["Ga", 0.0, 0.5, 0.4992], ["Ga", 0.1667, 0.8333, 0.4992], ["Ga", 0.0, 0.0, 0.4992], ["Ga", 0.1667, 0.3333, 0.4992], ["Ga", 0.3333, 0.6667, 0.4992], ["Ga", 0.3333, 0.1667, 0.4992], ["Ga", 0.5, 0.5, 0.4992], ["Ga", 0.6667, 0.8333, 0.4992], ["Ga", 0.5, 0.0, 0.4992], ["Ga", 0.6667, 0.3333, 0.4992], ["Ga", 0.8333, 0.6667, 0.4992], ["Ga", 0.8333, 0.1667, 0.4992], ["N", 0.1667, 0.6667, 0.4852], ["N", 0.3333, 1.0, 0.4852], ["N", 0.1667, 0.1667, 0.4852], ["N", 0.3333, 0.5, 0.4852], ["N", 0.5, 0.8333, 0.4852], ["N", 0.5, 0.3333, 0.4852], ["N", 0.6667, 0.6667, 0.4852], ["N", 0.8333, 1.0, 0.4852], ["N", 0.6667, 0.1667, 0.4852], ["N", 0.8333, 0.5, 0.4852], ["N", 0.0, 0.8333, 0.4852], ["N", 1.0, 0.3333, 0.4852], ["Ga", 0.1667, 0.6667, 0.4425], ["Ga", 0.3333, 1.0, 0.4425], ["Ga", 0.1667, 0.1667, 0.4425], ["Ga", 0.3333, 0.5, 0.4425], ["Ga", 0.5, 0.8333, 0.4425], ["Ga", 0.5, 0.3333, 0.4425], ["Ga", 0.6667, 0.6667, 0.4425], ["Ga", 0.8333, 1.0, 0.4425], ["Ga", 0.6667, 0.1667, 0.4425], ["Ga", 0.8333, 0.5, 0.4425], ["Ga", 0.0, 0.8333, 0.4425], ["Ga", 1.0, 0.3333, 0.4425], ["N", 0.0, 0.5, 0.4285], ["N", 0.1667, 0.8333, 0.4285], ["N", 0.0, 0.0, 0.4285], ["N", 0.1667, 0.3333, 0.4285], ["N", 0.3333, 0.6667, 0.4285], ["N", 0.3333, 0.1667, 0.4285], ["N", 0.5, 0.5, 0.4285], ["N", 0.6667, 0.8333, 0.4285], ["N", 0.5, 0.0, 0.4285], ["N", 0.6667, 0.3333, 0.4285], ["N", 0.8333, 0.6667, 0.4285], ["N", 0.8333, 0.1667, 0.4285], ["Ga", 0.0, 0.5, 0.3858], ["Ga", 0.1667, 0.8333, 0.3858], ["Ga", 0.0, 0.0, 0.3858], ["Ga", 0.1667, 0.3333, 0.3858], ["Ga", 0.3333, 0.6667, 0.3858], ["Ga", 0.3333, 0.1667, 0.3858], ["Ga", 0.5, 0.5, 0.3858], ["Ga", 0.6667, 0.8333, 0.3858], ["Ga", 0.5, 0.0, 0.3858], ["Ga", 0.6667, 0.3333, 0.3858], ["Ga", 0.8333, 0.6667, 0.3858], ["Ga", 0.8333, 0.1667, 0.3858], ["N", 0.1667, 0.6667, 0.3718], ["N", 0.3333, 1.0, 0.3718], ["N", 0.1667, 0.1667, 0.3718], ["N", 0.3333, 0.5, 0.3718], ["N", 0.5, 0.8333, 0.3718], ["N", 0.5, 0.3333, 0.3718], ["N", 0.6667, 0.6667, 0.3718], ["N", 0.8333, 1.0, 0.3718], ["N", 0.6667, 0.1667, 0.3718], ["N", 0.8333, 0.5, 0.3718], ["N", 0.0, 0.8333, 0.3718], ["N", 1.0, 0.3333, 0.3718], ["H", 0.3333, 1.0, 0.3495], ["H", 0.1667, 0.1667, 0.3495], ["H", 0.3333, 0.5, 0.3495], ["H", 0.5, 0.8333, 0.3495], ["H", 0.6667, 0.6667, 0.3495], ["H", 0.6667, 0.1667, 0.3495], ["H", 0.8333, 0.5, 0.3495], ["H", 0.0, 0.8333, 0.3495], ["H", 1.0, 0.3333, 0.3495], ["Ga", 0.0036, 0.4992, 0.9999], ["Ga", 0.1658, 0.8281, 0.001], ["Ga", 0.0028, 0.0014, 0.0003], ["Ga", 0.1713, 0.3294, 0.0011], ["Ga", 0.3345, 0.664, 0.9999], ["Ga", 0.3372, 0.1687, 0.0018], ["Ga", 0.5006, 0.4949, 0.9973], ["Ga", 0.6704, 0.8332, 0.9973], ["Ga", 0.503, 0.9971, 0.0007], ["Ga", 0.6613, 0.3329, 0.9994], ["Ga", 0.8347, 0.6694, 0.0003], ["Ga", 0.8343, 0.1672, 0.0016], ["N", 0.1655, 0.6633, 0.0149], ["N", 0.3345, 0.9966, 0.0127], ["N", 0.1682, 0.1641, 0.0155], ["N", 0.3353, 0.4974, 0.0136], ["N", 0.505, 0.8328, 0.0141], ["N", 0.5016, 0.3329, 0.0157], ["N", 0.6677, 0.6676, 0.0137], ["N", 0.8343, 0.0, 0.0131], ["N", 0.6672, 0.1674, 0.0141], ["N", 0.8346, 0.499, 0.0118], ["N", 0.0025, 0.8339, 0.0143], ["N", 0.0032, 0.3333, 0.014], ["Ga", 0.1668, 0.6661, 0.057], ["Ga", 0.3337, 0.9996, 0.0564], ["Ga", 0.1667, 0.1664, 0.0573], ["Ga", 0.3345, 0.4998, 0.0561], ["Ga", 0.5013, 0.833, 0.0564], ["Ga", 0.5006, 0.3344, 0.0571], ["Ga", 0.6659, 0.6668, 0.0559], ["Ga", 0.8326, 0.9988, 0.0562], ["Ga", 0.6664, 0.1671, 0.0567], ["Ga", 0.8333, 0.4999, 0.0559], ["Ga", 0.0001, 0.8334, 0.0567], ["Ga", 0.001, 0.3338, 0.0568], ["N", 0.0, 0.5, 0.0707], ["N", 0.1667, 0.8333, 0.0707], ["N", 0.0, 0.0, 0.0707], ["N", 0.1667, 0.3333, 0.0707], ["N", 0.3333, 0.6667, 0.0707], ["N", 0.3333, 0.1667, 0.0707], ["N", 0.5, 0.5, 0.0707], ["N", 0.6667, 0.8333, 0.0707], ["N", 0.5, 0.0, 0.0707], ["N", 0.6667, 0.3333, 0.0707], ["N", 0.8333, 0.6667, 0.0707], ["N", 0.8333, 0.1667, 0.0707], ["Ga", 0.0, 0.5, 0.1134], ["Ga", 0.1667, 0.8333, 0.1134], ["Ga", 0.0, 0.0, 0.1134], ["Ga", 0.1667, 0.3333, 0.1134], ["Ga", 0.3333, 0.6667, 0.1134], ["Ga", 0.3333, 0.1667, 0.1134], ["Ga", 0.5, 0.5, 0.1134], ["Ga", 0.6667, 0.8333, 0.1134], ["Ga", 0.5, 0.0, 0.1134], ["Ga", 0.6667, 0.3333, 0.1134], ["Ga", 0.8333, 0.6667, 0.1134], ["Ga", 0.8333, 0.1667, 0.1134], ["N", 0.1667, 0.6667, 0.1274], ["N", 0.3333, 1.0, 0.1274], ["N", 0.1667, 0.1667, 0.1274], ["N", 0.3333, 0.5, 0.1274], ["N", 0.5, 0.8333, 0.1274], ["N", 0.5, 0.3333, 0.1274], ["N", 0.6667, 0.6667, 0.1274], ["N", 0.8333, 1.0, 0.1274], ["N", 0.6667, 0.1667, 0.1274], ["N", 0.8333, 0.5, 0.1274], ["N", 0.0, 0.8333, 0.1274], ["N", 1.0, 0.3333, 0.1274], ["Ga", 0.1667, 0.6667, 0.1701], ["Ga", 0.3333, 1.0, 0.1701], ["Ga", 0.1667, 0.1667, 0.1701], ["Ga", 0.3333, 0.5, 0.1701], ["Ga", 0.5, 0.8333, 0.1701], ["Ga", 0.5, 0.3333, 0.1701], ["Ga", 0.6667, 0.6667, 0.1701], ["Ga", 0.8333, 1.0, 0.1701], ["Ga", 0.6667, 0.1667, 0.1701], ["Ga", 0.8333, 0.5, 0.1701], ["Ga", 0.0, 0.8333, 0.1701], ["Ga", 1.0, 0.3333, 0.1701], ["N", 0.0, 0.5, 0.1841], ["N", 0.1667, 0.8333, 0.1841], ["N", 0.0, 0.0, 0.1841], ["N", 0.1667, 0.3333, 0.1841], ["N", 0.3333, 0.6667, 0.1841], ["N", 0.3333, 0.1667, 0.1841], ["N", 0.5, 0.5, 0.1841], ["N", 0.6667, 0.8333, 0.1841], ["N", 0.5, 0.0, 0.1841], ["N", 0.6667, 0.3333, 0.1841], ["N", 0.8333, 0.6667, 0.1841], ["N", 0.8333, 0.1667, 0.1841], ["Ga", 0.0, 0.5, 0.2268], ["Ga", 0.1667, 0.8333, 0.2268], ["Ga", 0.0, 0.0, 0.2268], ["Ga", 0.1667, 0.3333, 0.2268], ["Ga", 0.3333, 0.6667, 0.2268], ["Ga", 0.3333, 0.1667, 0.2268], ["Ga", 0.5, 0.5, 0.2268], ["Ga", 0.6667, 0.8333, 0.2268], ["Ga", 0.5, 0.0, 0.2268], ["Ga", 0.6667, 0.3333, 0.2268], ["Ga", 0.8333, 0.6667, 0.2268], ["Ga", 0.8333, 0.1667, 0.2268], ["N", 0.1667, 0.6667, 0.2408], ["N", 0.3333, 1.0, 0.2408], ["N", 0.1667, 0.1667, 0.2408], ["N", 0.3333, 0.5, 0.2408], ["N", 0.5, 0.8333, 0.2408], ["N", 0.5, 0.3333, 0.2408], ["N", 0.6667, 0.6667, 0.2408], ["N", 0.8333, 1.0, 0.2408], ["N", 0.6667, 0.1667, 0.2408], ["N", 0.8333, 0.5, 0.2408], ["N", 0.0, 0.8333, 0.2408], ["N", 1.0, 0.3333, 0.2408], ["H", 0.3333, 1.0, 0.2631], ["H", 0.1667, 0.1667, 0.2631], ["H", 0.3333, 0.5, 0.2631], ["H", 0.5, 0.8333, 0.2631], ["H", 0.6667, 0.6667, 0.2631], ["H", 0.6667, 0.1667, 0.2631], ["H", 0.8333, 0.5, 0.2631], ["H", 0.0, 0.8333, 0.2631], ["H", 1.0, 0.3333, 0.2631], ["N", 0.6235, 0.8129, 0.8322], ["O", 0.7199, 0.2034, 0.9098], ["O", 0.0096, 0.2907, 0.9102], ["O", 0.0995, 0.529, 0.8629], ["O", 0.6081, 0.2184, 0.752], ["O", 0.9485, 0.7946, 0.7092], ["O", 0.2861, 0.5002, 0.8884], ["Al", 0.1088, 0.9595, 0.7189], ["Al", 0.3478, 0.3785, 0.8774], ["O", 0.3648, 0.0567, 0.7649], ["Al", 0.7648, 0.2215, 0.8402], ["O", 0.1718, 0.022, 0.9208], ["Al", 0.1742, 0.6624, 0.9445], ["O", 0.6137, 0.6026, 0.8014], ["N", 0.4001, 0.6812, 0.7019], ["N", 0.9703, 0.4916, 0.6539], ["Al", 0.618, 0.2733, 0.893], ["O", 0.6136, 0.8195, 0.7426], ["O", 0.7958, 0.6214, 0.8559], ["Al", 0.7312, 0.7902, 0.8027], ["Al", 0.5034, 0.6191, 0.8294], ["Al", 0.7905, 0.958, 0.7381], ["Al", 0.2467, 0.629, 0.7257], ["Al", 0.6607, 0.4772, 0.7881], ["O", 0.9519, 0.9714, 0.6526], ["Hf", 0.2337, 0.3384, 0.7302], ["O", 0.2112, 0.6982, 0.9064], ["Al", 0.6686, 0.5688, 0.8813], ["O", 0.1844, 0.0219, 0.8658], ["O", 0.4004, 0.534, 0.753], ["O", 0.171, 0.2904, 0.6524], ["O", 0.1561, 0.6907, 0.7049], ["O", 0.8328, 0.5142, 0.8031], ["O", 0.1622, 0.8147, 0.6548], ["Al", 0.91, 0.6637, 0.8277], ["Al", 0.1139, 0.0994, 0.8453], ["Al", 0.186, 0.1646, 0.9435], ["Al", 0.5168, 0.6485, 0.7259], ["Al", 0.7705, 0.9497, 0.8543], ["O", 0.8487, 0.1405, 0.746], ["O", 0.6251, 0.2896, 0.9597], ["O", 0.1303, 0.7857, 0.9602], ["Al", 0.7857, 0.6335, 0.7214], ["Al", 0.925, 0.4351, 0.7882], ["O", 0.9142, 0.2656, 0.8614], ["Al", 0.4462, 0.0994, 0.7287], ["Al", 0.6687, 0.6504, 0.9468], ["O", 0.3388, 0.1986, 0.9628], ["Al", 0.9244, 0.3057, 0.7286], ["N", 0.654, 0.815, 0.955], ["N", 0.331, 0.6898, 0.9605], ["O", 0.4566, 0.5167, 0.65], ["O", 0.0853, 0.9637, 0.7576], ["Al", 0.4912, 0.8237, 0.9475], ["Al", 0.2769, 0.5618, 0.7774], ["Al", 0.5263, 0.1314, 0.7856], ["O", 0.3389, 0.5844, 0.8145], ["O", 0.3276, 0.7292, 0.7593], ["O", 0.6825, 0.0482, 0.8543], ["O", 0.4638, 0.159, 0.9116], ["Al", 0.4869, 0.3222, 0.9388], ["N", 0.5308, 0.487, 0.958], ["O", 0.7931, 0.2784, 0.7032], ["O", 0.9318, 0.0134, 0.8395], ["Al", 0.7765, 0.0926, 0.7814], ["O", 0.0497, 0.3043, 0.7057], ["Al", 0.8455, 0.1703, 0.8938], ["O", 0.6711, 0.3043, 0.6506], ["O", 0.8848, 0.4085, 0.7513], ["O", 0.5428, 0.3075, 0.8014], ["Al", 0.4725, 0.6741, 0.6664], ["O", 0.8404, 0.7042, 0.9601], ["Al", 0.8021, 0.8179, 0.6753], ["O", 0.7024, 0.7013, 0.908], ["O", 0.1471, 0.0726, 0.8079], ["Al", 0.5097, 0.1924, 0.6677], ["Al", 0.8296, 0.3236, 0.6666], ["Al", 0.4929, 0.8754, 0.7506], ["O", 0.3144, 0.2818, 0.9124], ["O", 0.5909, 0.0013, 0.7778], ["O", 0.6266, 0.4272, 0.9056], ["O", 0.8256, 0.2481, 0.8031], ["O", 0.6981, 0.5118, 0.7501], ["O", 0.2737, 0.9844, 0.7071], ["Al", 0.5019, 0.2241, 0.8364], ["Al", 0.2408, 0.099, 0.7755], ["O", 0.8371, 0.2037, 0.9608], ["Al", 0.6677, 0.1676, 0.9468], ["O", 0.86, 0.187, 0.6529], ["O", 0.5324, 0.2425, 0.7038], ["O", 0.2642, 0.2535, 0.7631], ["O", 0.4748, 0.9566, 0.7193], ["Al", 0.0819, 0.6751, 0.8784], ["O", 0.0264, 0.0109, 0.9606], ["O", 0.379, 0.2209, 0.6517], ["O", 0.1381, 0.2903, 0.9608], ["O", 0.9865, 0.7116, 0.9032], ["O", 0.6696, 0.6769, 0.7047], ["O", 0.3801, 0.3999, 0.7016], ["O", 0.3615, 0.7262, 0.6491], ["O", 0.8022, 0.9894, 0.8944], ["O", 0.5429, 0.9991, 0.9595], ["Al", 0.1002, 0.376, 0.8752], ["O", 0.8383, 0.9643, 0.7012], ["O", 0.1748, 0.2783, 0.8587], ["O", 0.506, 0.8054, 0.9077], ["O", 0.3573, 0.7651, 0.8534], ["O", 0.0369, 0.4931, 0.9578], ["O", 0.1051, 0.5328, 0.7983], ["O", 0.1285, 0.1235, 0.7071], ["O", 0.8934, 0.7847, 0.8052], ["Al", 0.3025, 0.1205, 0.893], ["Hf", 0.9968, 0.1409, 0.6782], ["Al", 0.5131, 0.9205, 0.8373], ["Al", 0.3439, 0.3501, 0.666], ["Al", 0.682, 0.8455, 0.9149], ["Al", 0.7118, 0.3567, 0.727], ["O", 0.8449, 0.6959, 0.6547], ["N", 0.8249, 0.9505, 0.7792], ["Al", 0.1951, 0.6276, 0.8311], ["Al", 0.0103, 0.3258, 0.9474], ["O", 0.8181, 0.5167, 0.7028], ["Hf", 0.989, 0.6519, 0.6771], ["Hf", 0.0172, 0.8393, 0.9351], ["O", 0.1552, 0.4683, 0.7461], ["O", 0.6697, 0.2941, 0.856], ["O", 0.0827, 0.7134, 0.8397], ["O", 0.6492, 0.7994, 0.6542], ["O", 0.4698, 0.0211, 0.6555], ["Al", 0.9872, 0.9539, 0.7903], ["N", 0.4862, 0.0616, 0.8234], ["Al", 0.3473, 0.6826, 0.8889], ["O", 0.5075, 0.5323, 0.862], ["O", 0.4127, 0.2614, 0.8632], ["Hf", 0.3354, 0.8499, 0.6834]]}, "definitions": "The barrier for holes is the channel's valence edge less the insulator's, and that for electrons is the insulator's conduction edge less the channel's. By our own rule, the glass's valence edge passes over one filled level for every 20 anions, which in oxides usually puts it 0.2 to 0.7 eV under the highest, and with nitrogen can put it further. Its conduction edge passes over up to as many empty levels that are spread over fewer than ten atoms.", "run_times": ["r²SCAN and HSE06 on the channel's crystal (4 atoms): 11 s on 16 vCPUs (Intel Xeon).", "melt, quench and vibrations of the glass with PET-MAD, 6 runs (124 atoms): 1,663 to 3,257 s each on 4 vCPUs (AMD EPYC, Intel Xeon).", "r²SCAN relaxation of the glass in the DFT code, 6 runs (124 atoms): 115 to 425 s each on 16 vCPUs (AMD EPYC, Intel Xeon).", "levels of the glass in the DFT code, once with HSE06 and twice with dielectric-dependent PBE0, 6 runs (124 atoms): 215 to 1,347 s each on 16 vCPUs (AMD EPYC, Intel Xeon).", "melt and quench of the insulator on the channel with PET-MAD, 10 runs (303 atoms): 1,576 to 2,410 s each on 16 vCPUs (AMD EPYC).", "r²SCAN relaxation of the stack in the DFT code, 10 runs (393 atoms): 357 to 1,080 s each on 16 vCPUs (AMD EPYC, Intel Xeon)."]}